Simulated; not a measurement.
{"property": "adsorption energy", "adsorbate": "ZrCl4", "adsorbate_name": "zirconium tetrachloride", "adsorbate_formula": "Cl4Zr", "surface": "bare amorphous HfO₂", "series": ["Adsorption of the compounds MCl4 on bare amorphous HfO₂, changing the central atom M", "Adsorption of ZrCl4 on bare HfO₂, changing its form and face", "Adsorption of ZrCl4 on amorphous HfO₂, changing how the surface is ended"], "definition": "The energy of the slab with one adsorbate, less those of the relaxed clean slab and the free adsorbate, so that a negative one means binding. It has no zero-point, thermal or spin–orbit term.", "method": "Plane-wave PAW DFT, with a dipole correction and Gaussian smearing of 0.01 eV, extrapolated to none. r²SCAN+rVV10 relaxed the slabs at a cutoff of 570 eV with the Γ point. rev-vdW-DF2, RPBE-D3, HSE06-D3 and ωB97M-V are self-consistent single points on those structures, at 510 eV (570 for ωB97M-V). D3 is the dftd3 library's, with zero damping for RPBE and Becke–Johnson damping for HSE06. The free adsorbate is in a box, at Γ. The DFT code's cutoffs are the middle of a smooth edge, and its single points have its search for lower electronic states. The slab's runs have no spin, and that with the adsorbate was tested for a magnetic state.", "slab": "The slab was cut from a glass that the learned potential PET-MAD-S 1.6 quenched from the melt, and that r²SCAN+rVV10 relaxed to zero stress. Its lower part is held, and carries three split water molecules. That potential placed the water, and annealed the slab, and r²SCAN+rVV10 then chose among several forms. Its cell has 59 O, 28 Hf and 6 H, and one adsorbate on one side, which is 0.84 per nm².", "search": "The learned potential PET-MAD with D3 and another learned potential proposed poses from 208 starts and 48 further moves. DFT took a few steps in 12 trials, and went on to relax 4. The search was for the whole molecule, and didn't look for its reactions, whose products may lie much lower. Starts were put in contact, so a barrier may lie between the gas and a structure here.", "known_errors": "Against 25 measured energies of small molecules on bare MgO, TiO₂ and ZnO, r²SCAN+rVV10 passed our check. It missed them by 0.12 eV on average (20% of their mean), always binding too strongly, and changes between like cases by 0.08 eV (23%). The other methods' errors in the energies were 9% in rev-vdW-DF2, 17% in RPBE-D3, 24% in HSE06-D3 and 19% in ωB97M-V. None of those adsorbates had Cl or Zr, so this case counts as unchecked. In 76 adsorptions of molecules on silicon and, less often, its oxide and nitride, mostly weak ones, the mean differences from our values corrected to CCSD(T) were 8% (0.05 eV) for r²SCAN+rVV10, 10% for rev-vdW-DF2, 12% for ωB97M-V, 15% for RPBE-D3 and 17% for HSE06-D3. In 70 random cases, two searches that were at least as thorough as this one differed by over 0.05 eV in five (by up to 1.2 eV, or about 50%), and in a sixth only one of them found a minimum with the molecule whole. So a lower structure is missed in a few per cent or more. In 25 cases, 1.3 to 2 times the area moved the energy by 0.02 eV on average (1%), and 0.19 at most. In 27 cases on nine crystalline faces, a slab half as thick again moved it by 0.01 eV on average (1%) and 0.08 at most, but on rutile TiO₂(110) the thickness moved it by up to 0.3 eV (12%). ", "notes": ["This is one patch of 1.2 nm² of one glass, whose sites differ from each other and from other patches'."], "doubts": ["Some of these results are doubtful; see the notes after them."], "adsorption_energy_eV": {"r²SCAN+rVV10": -3.7, "rev-vdW-DF2": -3.18, "RPBE-D3": -2.87, "HSE06-D3": -4.0, "ωB97M-V": -3.96}, "agreement": "The 5 functionals agree on the sign. They span 1.13 eV, or 31% of r²SCAN+rVV10's value.", "lower_product_from_another_start": {"about": "So in r²SCAN+rVV10 the whole adsorbate is at best metastable. The barrier to this wasn't calculated and may be high, and other products may lie lower.", "binding": "It is split into Cl3Zr (bonded to the surface's Hf and O) and Cl (bonded to the surface's Hf). Within the adsorbate 1 Zr–Cl bond opened.", "energy_from_the_same_zero_eV": {"r²SCAN+rVV10": -3.96, "rev-vdW-DF2": -3.43, "RPBE-D3": -3.17, "HSE06-D3": -4.28, "ωB97M-V": -4.16}}, "in_r²SCAN+rVV10": {"geometry": {"about": "A bond here is a distance within 0.4 Å of the sum of two covalent radii, or 0.3 Å with H.", "binding": "Its Zr is bonded to 2 O of the surface; 2 of its Cl are each bonded to 1 Hf of the surface.", "bonds_to_the_surface": {"adsorbate Zr (which had bonds to 4 Cl) to surface O (which had bonds to 2 Hf)": {"ang": [2.04], "bond_index_ICOBI": [0.77]}, "adsorbate Cl (which had bonds to 1 Zr) to surface Hf (which had bonds to 5 O)": {"ang": [2.44], "bond_index_ICOBI": [0.75]}, "adsorbate Zr (which had bonds to 4 Cl) to surface O (which had bonds to 3 Hf)": {"ang": [2.19], "bond_index_ICOBI": [0.46]}, "adsorbate Cl (which had bonds to 1 Zr) to surface Hf (which had bonds to 7 O)": {"ang": [3.04], "bond_index_ICOBI": [0.22]}}, "height_of_its_lowest_Cl_over_the_outermost_O_ang": 0.65, "its_most_changed_bonds_free_and_adsorbed_ang": {"Zr–Cl": [[2.323, 2.846], [2.324, 2.522], [2.323, 2.438], [2.323, 2.348]]}, "largest_move_in_the_slab_but_for_H_ang": {"O": 0.4}, "shortest_distance_to_its_periodic_images_ang": 6.31}, "parts_of_the_energy_eV": {"straining_the_slab": 2.07, "straining_the_adsorbate": 2.76, "between_its_periodic_images_without_the_slab": 0.0, "joining_the_two_in_those_shapes": -8.53}, "rVV10's_term_within_the_whole_eV": -0.61, "bader_charges_e": {"net_on_the_adsorbate's_atoms": -0.11, "at_its_closest_bonds_before_and_after": {"surface O (which had bonds to 2 Hf)": [-1.26, -1.33], "surface Hf (which had bonds to 5 O)": [2.67, 2.67], "adsorbate Zr (which had bonds to 4 Cl)": [2.35, 2.51], "surface O (which had bonds to 3 Hf)": [-1.32, -1.38]}}, "dipole_of_the_free_adsorbate_debye": 0.01, "shift_of_the_vacuum_level_on_adsorption_eV": 1.03, "vibrations": {"about": "Harmonic and unscaled. The slab is fixed but for atoms bonded to the adsorbate (unless 6.5 or more times as heavy as their partner), so some modes are partly the slab's. The zero-point change is with all of it fixed. The adsorbed list has only modes with over 12% of their kinetic energy on the adsorbate, so it may lack the Zr–O stretching against the surface, in which mostly the slab's lighter atom moves. Modes against the surface are rough, and those under 100 cm⁻¹ aren't listed.", "free_per_cm": [425, 423, 422, 373, 105, 104, 104], "adsorbed_per_cm": [429, 396, 384, 320, 297, 294, 275, 201, 187, 169, 159, 150, 136, 128, 122, 111, 100], "change_of_zero_point_energy_on_adsorption_eV": 0.03}, "other_relaxed_structures": [{"binding": "Its Zr is bonded to 2 O of the surface; 2 of its Cl are each bonded to 1 Hf of the surface.", "closest_bonds": ["adsorbate Zr (which had bonds to 4 Cl) to surface O (which had bonds to 2 Hf), 2.00 Å", "adsorbate Cl (which had bonds to 1 Zr) to surface Hf (which had bonds to 5 O), 2.57 Å"], "energy_from_the_same_zero_eV": -3.66}, {"binding": "Its Zr is bonded to 2 O of the surface; 3 of its Cl are each bonded to 1 Hf of the surface. Within the slab 1 Hf–O bond formed.", "closest_bonds": ["adsorbate Zr (which had bonds to 4 Cl) to surface O (which had bonds to 2 Hf), 1.97 Å", "adsorbate Zr (which had bonds to 4 Cl) to surface O (which had bonds to 2 Hf), 2.12 Å"], "energy_from_the_same_zero_eV": -3.57}], "structure": {"about": "In Å, from the slab's nearest atom, with z along the outward normal.", "cell_ang": [[11.045, 0.0, 0.0], [-0.301, 10.819, 0.0], [0.0, 0.0, 32.0]], "adsorbate": ["Zr -1.55 -0.74 1.11", "Cl -0.28 -3.29 1.10", "Cl -0.71 -0.83 3.30", "Cl -2.47 1.51 1.22", "Cl -3.86 -1.74 1.26"], "nearest_atoms_of_the_slab": ["O 0.00 0.00 0.00", "O -1.86 -1.77 -0.79", "Hf -0.84 -3.82 -1.22", "Hf -3.78 -2.02 -1.77", "O -1.68 1.43 -1.72", "O -4.33 -0.10 -1.29", "O -4.45 -3.84 -1.02", "O 0.53 -5.23 -1.38", "Hf -0.64 -0.44 -2.03", "O -1.99 -5.66 -0.84", "Hf -1.37 3.45 -1.62", "O 0.09 -2.46 -2.43", "O -6.07 -1.93 -1.69"]}}, "orbital_levels_from_the_vacuum_eV": {"about": "A thin slab's edges differ from a thick crystal's, and may be those of either face. An empty level within 1.2 eV of the vacuum is left out.", "r²SCAN+rVV10": {"clean_slab_over_the_whole_zone": {"highest_filled": -7.07, "lowest_empty": -2.8}, "free_adsorbate": {"highest_filled": -8.67, "lowest_empty": -3.37}, "with_the_adsorbate_on_the_mesh": {"highest_filled": -8.07, "lowest_empty": -3.72, "shares_of_those_on_the_adsorbate": [0.16, 0.01]}}, "HSE06": {"clean_slab_over_the_whole_zone": {"highest_filled": -7.76, "lowest_empty": -2.43}, "free_adsorbate": {"highest_filled": -9.3, "lowest_empty": -3.11}, "with_the_adsorbate_on_the_mesh": {"highest_filled": -8.77, "lowest_empty": -3.35, "shares_of_those_on_the_adsorbate": [0.46, 0.03]}}}, "notes_on_the_results": {"doubts": ["It counts as whole, but has 1 Zr–Cl bond stretched by over 18%, and so has gone part of the way to a reaction."]}, "runs_below": "They are those on the slab with its adsorbate, and any that ran out of memory. The references' had like inputs, and are left out with their warnings. The first steps were stopped after six on purpose, which the DFT code can call a failure.", "run_times": ["relaxations with a learned potential, and not DFT (98 atoms): 11 s on one shared H100.", "search for poses with the learned potential PET-MAD-S 1.6.0 and D3 (98 atoms): 831 s on 16 vCPUs (Intel Xeon).", "r²SCAN+rVV10 first steps from several poses in the DFT code, 4 runs (98 atoms): 175 to 436 s each on 8 vCPUs (AMD EPYC, Intel Xeon).", "r²SCAN+rVV10 relaxation, 2 runs (98 atoms): 107 to 130 s each on 8 vCPUs (AMD EPYC).", "r²SCAN+rVV10 forces at displaced structures, for vibrations, in the DFT code (98 atoms): 3,015 s on 8 vCPUs (Intel Xeon).", "r²SCAN+rVV10 single point, 4 runs (98 atoms): 216 to 553 s each on 8 vCPUs (AMD EPYC, Intel Xeon).", "rev-vdW-DF2 and RPBE single points, 2 runs (98 atoms): 68 to 70 s each on 8 vCPUs (AMD EPYC).", "HSE06 single point, 2 runs (98 atoms): 618 to 693 s each on 8 vCPUs (AMD EPYC, Intel Xeon).", "run in the DFT code that needed more memory, 2 runs: 850 to 1,207 s each on 8 vCPUs (AMD EPYC).", "ωB97M-V single point, 2 runs (98 atoms): 1,146 to 3,092 s each on 16 vCPUs (AMD EPYC, Intel Xeon)."]}